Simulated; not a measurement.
{"reaction": "[HfF4]2 → 2 HfF4", "what": "Splitting the dimer of hafnium tetrafluoride, in the gas", "about": "Each species is calculated as one uncharged molecule in vacuum, in its lowest form found, whatever its form in a real solid, liquid or vapour. Molecules are chosen to fill series, and some have never been made.", "series": ["Splitting the dimer of MF4, in the gas", "Splitting the dimer of HfZ4, in the gas"], "method": {"program": "The DFT code, in Gaussian basis sets, with all electrons and scalar relativity (X2C).", "structures": "Shapes, conformers and spins were searched with the learned potential OrbMol-v2. The lowest few of each spin were then relaxed in PBE0-D3(BJ), which also gave the harmonic vibrations. That used x2c-TZVPPall on C and H, and the energies' basis on other atoms.", "energies": "Single points on those structures, each with a search for lower electronic states, in x2c-TZVPPall (quadruple zeta from K on) with added diffuse functions, and with no counterpoise correction. Open shells are unrestricted, and so is a singlet where that lowers it. Each species has the spin that is lowest in ωB97M-V, which is the main method. ωB97M(2) is a double hybrid.", "CCSD(T)": "On restricted Hartree–Fock orbitals, in x2c-TZVPPall, plus MP2's change on going to x2c-QZVPPall with added diffuse functions. Hf to Hg instead have cc-pwCVTZ-PP and cc-pwCVQZ-PP, with core potentials. The valence is correlated, with any shells just under it, and the rest is frozen. It isn't extrapolated to a complete basis.", "thermal_terms": "An ideal gas at 1 bar, of rigid rotors with PBE0-D3(BJ)'s unscaled harmonic vibrations. The entropy of modes under about 100 cm⁻¹ is damped by Grimme's formula. Only one conformer counts, so entropies and free energies of floppy molecules are rough. All the methods share these terms, and the spin–orbit shift.", "charges_and_bond_orders": "Intrinsic charges and spin populations come from the DFT code's own form of intrinsic atomic orbitals, and bond orders are Wiberg–Mayer indices in similar orbitals.", "spin_orbit_coupling": "Its shift is that of self-consistent two-component PBE0, in a triple-zeta basis with spin–orbit core potentials on heavy atoms. A light degenerate radical has its first-order lowering instead, and a free F, Cl or Br atom has its hydride's shift plus that lowering (an atom's from the DFT code's built-in PBE atom)."}, "check_against_measurements": "This reaction counts as unchecked, as the check had too few cases like it. On 20 measured enthalpies of splitting dimers (halides of Li, Na, K, Al, Ga, In, Sn and Fe, and Al2Me6), ωB97M-V is off by a mean of 5 kJ/mol (3.1%), and passes the marks that were set beforehand.", "check_of_the_search": "Of 139 random reactions that were searched again, with 2.5 times the effort and other random starts, 0 of 263 species and 2 of 32 saddles came out over 4 kJ/mol lower. The largest fall in a barrier was 41 kJ/mol (13%). The reaction enthalpies moved by a mean of 0.1 kJ/mol (0.04%). That leaves out 1 whose repeat hadn't ended.", "products_less_reactants": {"enthalpy_at_298_K_kJ_per_mol": {"ωB97M-V": 100.7, "PBE0-D3(BJ)": 85.4, "r²SCAN-D4": 97.3, "ωB97M(2)": 103.6, "CCSD(T)": 105.5}, "agreement": "The 5 values agree on its sign. They span 20 kJ/mol, or 20% of ωB97M-V's.", "its_parts_kJ_per_mol": {"ωB97M-V electronic energy": 106.1, "spin–orbit shift": -0.6, "PBE0-D3(BJ) zero-point energy": -3.5, "heating to 298 K": -1.3}, "PBE0-D3(BJ)_entropy_at_298_K_J_per_mol_K": 149, "ωB97M-V_Gibbs_energy_at_1_bar_kJ_per_mol": {"298 K": 56, "500 K": 23, "700 K": -11}, "D3(BJ)_dispersion's_part_of_PBE0's_value_kJ_per_mol": 8.0}, "ceilings_on_the_rate": {"method": "A rough ceiling, as no path was searched: the equilibrium constant, times the rate at which the two products would rejoin if every collision of hard spheres 5 Å across did so, and at most kT/h. A barrier to rejoining, a change of spin or the need to line up makes the real rate lower, perhaps by powers of ten. It's the forward rate alone, in the high-pressure limit, so a small molecule at a reactor's pressure can be far slower, and a surface far faster. The rates aren't checked against measurements, and an error of 10 kJ/mol changes one 8-fold at 300 °C. The methods share their entropies, whose error can be tenfold too, and isn't in the spread.", "200 °C": {"log10_of_the_rate_per_s": {"ωB97M-V": 6.2, "PBE0-D3(BJ)": 7.9, "r²SCAN-D4": 6.6, "ωB97M(2)": 5.9, "CCSD(T)": 5.7}, "spread_across_methods_in_powers_of_ten": 2.2, "in_ωB97M-V": {"set_by": "the products' parting", "ΔH_kJ_per_mol": 98, "log10_of_the_prefactor_of_exp(−ΔH/RT)_per_s": 17.0}}, "300 °C": {"log10_of_the_rate_per_s": {"ωB97M-V": 8.2, "PBE0-D3(BJ)": 9.6, "r²SCAN-D4": 8.5, "ωB97M(2)": 8.0, "CCSD(T)": 7.8}, "spread_across_methods_in_powers_of_ten": 1.8, "in_ωB97M-V": {"set_by": "the products' parting", "ΔH_kJ_per_mol": 96, "log10_of_the_prefactor_of_exp(−ΔH/RT)_per_s": 17.0}}, "400 °C": {"log10_of_the_rate_per_s": {"ωB97M-V": 9.6, "PBE0-D3(BJ)": 10.8, "r²SCAN-D4": 9.9, "ωB97M(2)": 9.4, "CCSD(T)": 9.3}, "spread_across_methods_in_powers_of_ten": 1.6, "in_ωB97M-V": {"set_by": "the products' parting", "ΔH_kJ_per_mol": 95, "log10_of_the_prefactor_of_exp(−ΔH/RT)_per_s": 17.0}}}, "species": [{"species": "[HfF4]2", "name": "hafnium tetrafluoride dimer", "formula": "F8Hf2", "spin": "singlet", "starts_relaxed": {"by the learned potential": 56, "by DFT, until clearly higher": 4}, "in_PBE0-D3(BJ)": {"bonds_to_the_centre": [{"ligand": "F", "count": 6, "distances_Å": {"Hf–F": 1.884}, "bond_order": 0.86, "relaxed_force_constant_N_per_m": 437, "ligand's_intrinsic_charge_e": -0.48}, {"ligand": "F", "count": 2, "binds": "bridging", "distances_Å": {"Hf–F": [2.051, 2.187]}, "sum_of_those_bonds'_orders": 0.8, "ligand's_intrinsic_charge_e": -0.52}], "angles_degrees": {"F–Hf–F": [68, 89, 90, 91, 102, 113, 120, 121, 159]}, "distance_between_the_centres_Å": 3.513, "bond_order_between_the_centres": 0.0, "centre's_charge_e": {"intrinsic": 1.96, "Bader": 2.85}, "dipole_moment_D": 0.01, "highest_filled_level_eV": -12.15, "orbital_gap_eV": 10.78, "zero_point_energy_kJ_per_mol": 45.5, "entropy_at_298_K_J_per_mol_K": 506, "strongest_harmonic_infrared_bands_[cm⁻¹,km/mol]": [[329, 88], [490, 335], [661, 282], [670, 307], [684, 77]], "atoms_Å": "Hf 0.000 0.000 0.000; F 1.685 0.653 -0.534; F -0.008 0.378 1.842; F -1.172 1.091 -0.986; F -1.633 -1.423 0.303; Hf -1.139 -3.305 -0.347; F -2.836 -3.951 0.158; F -1.097 -3.711 -2.182; F 0.016 -4.379 0.677; F 0.490 -1.880 -0.659"}}, {"species": "HfF4", "name": "hafnium tetrafluoride", "formula": "F4Hf", "spin": "singlet", "starts_relaxed": {"by the learned potential": 16, "by DFT, until clearly higher": 3}, "in_PBE0-D3(BJ)": {"bonds_to_the_centre": [{"ligand": "F", "count": 4, "distances_Å": {"Hf–F": 1.887}, "bond_order": 0.84, "relaxed_force_constant_N_per_m": 435, "ligand's_intrinsic_charge_e": -0.5}], "angles_degrees": {"F–Hf–F": [109, 110]}, "centre's_charge_e": {"intrinsic": 1.99, "Bader": 2.82}, "dipole_moment_D": 0.0, "highest_filled_level_eV": -12.18, "orbital_gap_eV": 11.22, "zero_point_energy_kJ_per_mol": 21.0, "entropy_at_298_K_J_per_mol_K": 327, "strongest_harmonic_infrared_bands_[cm⁻¹,km/mol]": [[166, 71], [661, 463]], "atoms_Å": "Hf 0.000 0.000 0.000; F 1.370 -1.040 -0.776; F 0.581 1.788 0.159; F -0.416 -0.680 1.710; F -1.536 -0.066 -1.095"}}], "notes_on_the_results": {"remarks": ["The dimer is bridged by 2 F."]}, "run_times": ["search over shapes, conformers and spins, with the learned potential OrbMol-v2, 2 runs (5 to 10 atoms): 19 to 96 s each on 4 vCPUs (AMD EPYC).", "PBE0-D3(BJ) relaxations and vibrations, in the DFT code (10 atoms): 1,671 s on 8 vCPUs (AMD EPYC).", "single points in four functionals, with PBE0's charges and bond orders, in the DFT code (10 atoms): 153 s on 8 vCPUs (AMD EPYC).", "PBE0-D3(BJ) relaxations and vibrations, in the DFT code (5 atoms): 334 s on 4 vCPUs (AMD EPYC).", "single points in four functionals, with PBE0's charges and bond orders, in the DFT code (5 atoms): 33 s on 4 vCPUs (AMD EPYC).", "PBE0 single points without and with spin–orbit coupling, in the DFT code (10 atoms): 15 s on 8 vCPUs (AMD EPYC).", "CCSD(T) in a triple-zeta basis, and MP2 in a quadruple-zeta one, in the DFT code (10 atoms): 900 s on 32 vCPUs (Intel Xeon).", "PBE0 single points without and with spin–orbit coupling, in the DFT code (5 atoms): 4 s on 4 vCPUs (AMD EPYC).", "CCSD(T) in a triple-zeta basis, and MP2 in a quadruple-zeta one, in the DFT code (5 atoms): 28 s on 8 vCPUs (AMD EPYC)."]}